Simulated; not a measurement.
{"subject": "Diffusion of one Au adatom on W(110) under 1.5% of biaxial compression", "series": ["Adatoms on W(110) under 1.5% of biaxial compression, in which the adatom changes", "Au adatoms on W(110), under strain, in which the biaxial strain changes"], "substrate": "The cell has W₆₄ and one adatom, in 10.79 × 10.79 Å at 109°, and is 22.2 Å high. It was cut from the bcc crystal (a = 3.162 Å in r²SCAN+rVV10), with close-packed rows along x, and its lowest 32 atoms are held. The clean slab was relaxed in each semilocal method, also from one random shake, which found nothing lower by over 0.02 eV. No other reconstruction was tried, whatever the real face does.", "method": {"r²SCAN+rVV10": "Plane-wave PAW in the DFT code, with a cutoff of 450 eV (the middle of a smooth one), 3 × 3 k-points centred on Γ, Gaussian smearing of 0.15 eV extrapolated to zero, and a dipole correction. Sites and saddles were run without spin, unless a test of each found a lower magnetic state. Each site and saddle is converged to 0.03 eV/Å on DFT's own forces, and each saddle's DFT curvature along its path is negative or nearly zero, unless a doubt says otherwise. Forces had an SCF tolerance of 1e-6 eV an atom, which is looser than the default. Each energy had the default, and the program's search for lower electronic states.", "PBEsol": "Converged in the same way at its own lattice constant (-0.2%), with a cutoff of 420 eV. Its points began at r²SCAN+rVV10's, and it had no search of its own for other sites or paths.", "RPBE": "Converged in the same way at its own lattice constant (+1.1%), with a cutoff of 420 eV. Its points began at r²SCAN+rVV10's, and it had no search of its own for other sites or paths.", "search": "The learned potential PET-MAD-S v1.6.0 and then PET-OMat-S v1.0.0, corrected to this case's 10 r²SCAN+rVV10 points, proposed the structures. From 6 unlike places it found 1 site and traced 2 paths between sites, and 6 exchanges with one surface atom, of which DFT followed the lowest if it came within about 0.6 eV of the hops. Every energy here is DFT's, but which sites a saddle joins, and the stability of each point in other directions, rest on that corrected potential. An exchange that DFT didn't follow can still end far below the adatom's lowest site.", "left_out": "The energies have no zero-point or thermal part, and no spin–orbit coupling. The cell is neutral, and the surface has no defects but those named."}, "known_errors": ["No measurement on a strained, capped, alloyed or partly covered metal was compared. Against 87 measured barriers on flat faces, mostly of metals, r²SCAN+rVV10's median error is 26% (0.08 eV), more often too high than too low, which misses our mark of 20%. Between cases that share an adatom or a substrate and differ by over 0.1 eV, it has the right order in 169 of 186 pairs, with a mean error of 47% of the mean difference. The measurements have errors too, and those of different laboratories sometimes differ severalfold. On the 67 that all three have, the median errors are 25% in r²SCAN+rVV10, 26% in PBEsol and 19% in RPBE.", "Against 26 measured adsorption energies of metal atoms, nearly all on metals, r²SCAN+rVV10's median error is 26% (0.53 eV; always guessing the measured median gives 15%), and it binds too strongly in 21. That misses our mark of 10%.", "A harder search from other starts, begun on another potential, was made for 24 random cases of this sort. It changed none of 31 barriers by over 0.03 eV, and 2 more had a value in only one of the searches. Rearranged structures are only met by chance, and it met one over 0.1 eV below the usual search's lowest in 1 of those cases. In one its lowest site was 1.6 eV (20%) higher.", "In 15 random cases on flat metals, two more layers with a finer k-mesh and more vacuum changed barriers by a mean of 0.01 eV (2% of their mean size) and at most 0.03 eV, and adsorption energies by a mean of 0.04 eV (1% or less of their mean size) and at most 0.14 eV. In 1 case the larger cell gave no barrier. In one more the two cells' lowest sites were unlike structures, 2.8 eV apart.", "In 11 random cases on flat metals, a wider cell changed barriers by a mean of 0.01 eV (3% of their mean size) and at most 0.07 eV, and adsorption energies by a mean of 0.04 eV (1% of their mean size) and at most 0.11 eV. In one more the two cells' lowest sites were unlike structures, 1.1 eV apart."], "meanings": "An adsorption energy is from the clean slab and the free atom, and is negative where the atom binds. A barrier for hopping is the highest saddle on the lowest route that was found from the adatom's lowest site to a copy of it, less that site's energy. A structure counts as rearranged, and not as a site, if an atom of the slab has left its place, or if the adatom lies over 2 Å below where it would touch the slab from above (by covalent radii).", "energies_eV": {"barrier for hopping, in the easiest direction": {"r²SCAN+rVV10": 0.262, "PBEsol": 0.255, "RPBE": 0.188}, "adsorption energy": {"r²SCAN+rVV10": -4.182, "PBEsol": -4.092, "RPBE": -3.164}}, "agreement_between_methods": ["The barrier for hopping spans 0.074 eV among these 3 methods, or 31% of their mean size.", "The adsorption energy spans 1.018 eV among these 3 methods, or 27% of their mean size.", "They agree on the sign of each energy that more than one of them gives."], "rates_per_second": {"about": "At 25, 100, 250 and 400 °C, for crossing one copy of that saddle from the site that its barrier counts from, by transition-state theory with no tunnelling or recrossing. Every method takes r²SCAN+rVV10's prefactors, which treat the adatom alone, on a held slab, as a quantum harmonic oscillator. The prefactors haven't been checked against measurements, and an error of 0.1 eV in a barrier changes a rate 49-fold at 25 °C and 5.6-fold at 400 °C.", "hopping, in the easiest direction": {"prefactor": "8.1e11, 8.1e11, 8.1e11, 8.1e11 (from vibrations of 0.8, 1.9 and 3.6 THz at the site, and 1.9 and 3.7 THz across the saddle)", "r²SCAN+rVV10": "3.0e7, 2.4e8, 2.4e9, 8.9e9", "PBEsol": "4.0e7, 2.9e8, 2.8e9, 1.0e10", "RPBE": "5.4e8, 2.4e9, 1.3e10, 3.2e10", "fastest_over_slowest": "18, 10, 5.2, 3.6"}}, "routes_in_r²SCAN+rVV10": {"barrier for hopping, in the easiest direction": "Routes of this height span the whole plane. On the corrected potential one of them has 2 moves, of 0.5 and 2.3 Å, and advances by (-2.7, 0.0) Å."}, "sites_and_saddles_in_r²SCAN+rVV10": {"lowest site": {"place": "0.3 Å from a long bridge (the lattice's own site)", "nearest_neighbours_A": "1 W at 2.67, 1 W at 2.68, 1 W at 2.80", "height_over_the_clean_slab's_outermost_atom_A": 2.12, "most_displaced_atom_of_the_slab": "W, by 0.05 Å", "adatom's_Bader_charge_e": -0.53, "adatom's_Hirshfeld_moment_muB": 0.0, "change_in_the_work_function_eV": -0.3, "atoms_around_the_adatom_A": "Au 0.00 0.00 0.00; W -1.21 -1.11 -2.11; W 0.64 1.51 -2.11; W 1.53 -1.08 -2.08; W -2.08 1.47 -2.09; W -0.28 -3.63 -2.13; W 3.33 1.47 -2.13"}, "saddle of the hop": {"energy_over_the_lowest_site_eV": 0.262, "place": "a short bridge", "nearest_neighbours_A": "2 W at 2.62", "height_over_the_clean_slab's_outermost_atom_A": 2.24, "most_displaced_atom_of_the_slab": "W, by 0.04 Å", "adatom's_Bader_charge_e": -0.48, "adatom's_Hirshfeld_moment_muB": 0.0, "change_in_the_work_function_eV": -0.3, "adatom's_rough_share_of_the_motion_along_the_path": 0.99, "atoms_around_the_adatom_A": "Au 0.00 0.00 0.00; W 1.39 -0.01 -2.22; W -1.39 0.01 -2.22; W 0.44 2.55 -2.23; W -0.45 -2.55 -2.23; W 2.25 -2.55 -2.24; W -2.25 2.55 -2.24"}}, "clean_surface": {"work_function_eV": {"r²SCAN+rVV10": 5.06, "PBEsol": 4.96, "RPBE": 4.74}, "top_layer's_d_band_centre_from_the_Fermi_level_eV": {"r²SCAN+rVV10": {"W": -0.02}}}, "free_atom": {"moment_muB": {"r²SCAN+rVV10": 1.0, "PBEsol": 1.0, "RPBE": 1.0}}, "run_times": ["r²SCAN+rVV10 relaxation of a bulk metal in the DFT code (1 atoms): 9 s on 8 vCPUs (AMD EPYC).", "r²SCAN+rVV10 relaxation of a clean slab (64 atoms): 350 s on 16 vCPUs (AMD EPYC).", "search for sites and paths on the learned potential PET-MAD-S v1.6.0 (65 atoms): 125 s on 8 vCPUs (AMD EPYC).", "r²SCAN+rVV10 single points that steer the search in the DFT code, 2 runs (65 atoms): 146 to 150 s each on 16 vCPUs (AMD EPYC, Intel Xeon).", "search for sites and paths on the learned potential PET-OMat-S v1.0.0, corrected to the DFT points so far, 2 runs (65 atoms): 135 to 218 s each on 8 vCPUs (AMD EPYC).", "r²SCAN+rVV10 points that settle a minimum, and its search for lower states, in the DFT code (65 atoms): 843 s on 16 vCPUs (Intel Xeon).", "r²SCAN+rVV10 points that settle a saddle, and its search for lower states, in the DFT code (65 atoms): 3,226 s on 16 vCPUs (Intel Xeon).", "r²SCAN+rVV10 single point of a clean slab, with the search for lower states, in the DFT code (64 atoms): 361 s on 16 vCPUs (AMD EPYC).", "r²SCAN+rVV10 states of a free atom in the DFT code (1 atoms): 21 s on 8 vCPUs (AMD EPYC).", "r²SCAN+rVV10 single points for the adatom's vibrations in the DFT code, 2 runs (65 atoms): 379 to 395 s each on 16 vCPUs (AMD EPYC 9755, Intel Xeon).", "PBEsol relaxation of a bulk metal in the DFT code (1 atoms): 8 s on 8 vCPUs (AMD EPYC).", "PBEsol relaxation of a clean slab, 2 runs (64 atoms): 19 to 473 s each on 16 vCPUs (AMD EPYC, AMD EPYC 9755).", "PBEsol single point of a clean slab, with the search for lower states, in the DFT code (64 atoms): 272 s on 16 vCPUs (Intel Xeon 6975P-C).", "PBEsol states of a free atom in the DFT code (1 atoms): 10 s on 8 vCPUs (AMD EPYC).", "PBEsol points that settle a minimum, and its search for lower states, in the DFT code (65 atoms): 327 s on 16 vCPUs (Intel Xeon).", "PBEsol points that settle a saddle, and its search for lower states, in the DFT code (65 atoms): 319 s on 16 vCPUs (Intel Xeon).", "RPBE relaxation of a bulk metal in the DFT code (1 atoms): 7 s on 8 vCPUs (AMD EPYC).", "RPBE relaxation of a clean slab, 2 runs (64 atoms): 35 to 199 s each on 16 vCPUs (AMD EPYC, Intel Xeon 6975P-C).", "RPBE single point of a clean slab, with the search for lower states, in the DFT code (64 atoms): 560 s on 16 vCPUs (Intel Xeon).", "RPBE states of a free atom in the DFT code (1 atoms): 9 s on 8 vCPUs (AMD EPYC).", "RPBE points that settle a minimum, and its search for lower states, in the DFT code (65 atoms): 232 s on 16 vCPUs (AMD EPYC).", "RPBE points that settle a saddle, and its search for lower states, in the DFT code (65 atoms): 763 s on 16 vCPUs (Intel Xeon)."]}